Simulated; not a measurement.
{"formula": "NiP2O7", "space_group": "R-3", "property": "magnetic ground state among collinear orders", "method": {"name": "r²SCAN+U (U = 2.4 eV on Ni)", "program": "dft", "known_error": "On oxides and halides with a U in our tests, it told rightly whether a magnet has a net moment or is an antiferromagnet in 158 of 184, missed measured ordered moments by 0.3 μB on average, and gave an order to 10 of 11 that really have none. Its competing phases and elements may have used any of our builds. Put on one zero, their energies agreed within 0.13 meV per atom in nine of ten, but about one magnetic run in fifty ended in another state."}, "notes": ["In a compound of low-spin Fe, Co or Ni without moments, the gap in r²SCAN+U can be too wide as well as too narrow."], "caution": "Some of these results are doubtful; see the notes after them.", "structure": {"cell": {"a": 4.679, "c": 18.351}, "sites": [["Ni", "3a", 0, 0, 0], ["P", "6c", 0, 0, 0.4143], ["O", "3b", 0, 0, 0.5], ["O", "18f", 0.0024, 0.3693, 0.2733]], "relaxed_in": "r²SCAN+U (U = 2.4 eV on Ni)", "starting_structure": "a calculated one from the Alexandria database"}, "values": {"magnetic_order": "none", "kind_of_order_is_decided_in_this_method": false, "net_moment_μB_per_formula_unit": 0.0}, "ground_state": {"method": "r²SCAN+U", "program": "dft", "energy_above_hull_meV_per_atom": 189}, "notes_on_the_results": {"notes": ["The crystal's relaxation began in space group P-1 with 20 atoms in the primitive cell, and ended within 0.03 Å of the higher symmetry of space group R-3.", "A rougher run with a net moment of 2 μB held in the primitive cell lay 143 meV per atom lower, so a state with moments probably lies lower. In the run that had moments, the largest on an atom was 1.74 μB.", "This is the lowest state found from 18 collinear starts. With the two compared states relaxed and with the full k-points, this state lies 252 meV per Ni below parallel spins."]}}